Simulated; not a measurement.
{"formula": "Tl2O3", "space_group": "Ia-3", "property": "the band gap as a Kohn–Sham gap plus an explicit derivative discontinuity", "method": {"name": "the GLLB-SC potential, starting from the crystal as relaxed in r²SCAN", "program": "GPAW 26.7.0", "run_in": "GLLB-SC", "in_general": "Kuisma and colleagues' potential (2010) models exact exchange, and jumps when an electron is added. It runs self-consistently on the ground state's structure, in any antiferromagnetic order, without spin–orbit coupling. Against measured gaps (Tran and Blaha's list, 2017), at measured cells, ours err by 0.35 eV without bias for 29 common s–p semiconductors. They average 0.8 eV too high for 19 wide-gap insulators, and 0.9 too low for four copper(I) compounds. GPAW gives the levels and the discontinuity, and our own scripts find the band edges. Any check in JDFTx uses pseudopotentials from an atomic solver of our own, since it can't read GPAW's files."}, "structure": {"cell": {"a": 10.604}, "sites": [["Tl", "8a", 0, 0, 0], ["Tl", "24d", 0.2831, 0, 0.25], ["O", "48e", 0.0958, 0.1387, 0.6329]], "relaxed_in": "r²SCAN", "starting_structure": "a measured one from the Crystallography Open Database"}, "values": {"band_gap_in_GLLB-SC_in_eV": 0, "excess_of_the_least_direct_gap_over_the_band_gap_in_GLLB-SC_in_eV": null}, "notes_on_the_results": {"notes": ["Band gap in GLLB-SC, by GPAW, on the structure that r²SCAN gave: none, or under 0.05 eV, as the valence and conduction bands touch or nearly do. Both edges are at Γ. The bands cross or nearly do, for instance at Γ.", "With no gap between the Kohn–Sham levels, there is no derivative discontinuity to add.", "Band gap in r²SCAN itself, by our DFT code in the ground state: none, or under 0.05 eV, as the valence and conduction bands touch or nearly do. The valence bands' top is at Γ, and the conduction bands' bottom at a point near k = (0.19, 0, 0.03). The bands cross or nearly do, for instance at Γ. Here k is in the reciprocal axes of the conventional cell."]}, "run_times": {"this_calculation": ["GPAW, GLLB-SC ground state and band-edge search (40 atoms, 4×4×4 k-mesh): 66 min on 16 vCPUs (AMD EPYC)."]}}